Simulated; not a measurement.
{"formula": "SrGe2", "space_group": "P6_3mc", "property": "plasma frequency and Fermi velocity", "method": {"name": "r²SCAN", "program": "The DFT code and BoltzTraP2 26.3.1", "known_error": "In our tests on 28 metals, its plasma frequencies missed the measured ones by 13% in the median and were mostly too high, most of all in the magnets Fe and FeSn, at 1.7 and 2.6 times the measured."}, "notes": ["BoltzTraP2 interpolated the bands from 260 irreducible k-points. The sums over the Fermi surface are at 300 K, without spin–orbit coupling. The plasma frequency is Drude's, unscreened. All electrons are taken to have one mean free path λ, which isn't calculated. Correlations that make electrons heavier are left out."], "caution": "Some of these results are doubtful; see the notes after them.", "structure": {"cell": {"a": 4.102, "c": 10.713}, "sites": [["Sr", "2b", "1/3", "2/3", 0], ["Ge", "2a", 0, 0, 0.2139], ["Ge", "2b", "1/3", "2/3", 0.3099]], "relaxed_in": "r²SCAN", "starting_structure": "a calculated one from the Alexandria database"}, "values": {"plasma_frequency_eV": 1.32, "rms_fermi_velocity_1e5_m_per_s": 4.36, "resistivity_times_mean_free_path_1e-16_ohm_m2": 146, "lowest_plasma_frequency_eV": 1.1, "highest_plasma_frequency_eV": 1.41, "resistivity_times_mean_free_path_along_best_axis_1e-16_ohm_m2": 128, "resistivity_times_mean_free_path_along_worst_axis_1e-16_ohm_m2": 203}, "ground_state": {"method": "r²SCAN", "program": "dft", "energy_above_hull_meV_per_atom": 11, "magnetic_order": "none"}, "notes_on_the_results": {"notes": ["The plasma frequency is 1.41 eV in the ab plane and 1.10 along c, with a root mean square of 1.32. On their own k-mesh, these sums have 0.091 states per eV and atom at the Fermi level.", "The resistivity times λ is 128 × 10⁻¹⁶ Ω m² in the ab plane and 203 along c, with a harmonic mean of 146.", "In this method it has few carriers, whose number rests on a slight overlap of the bands, so these figures are only rough.", "The remaining notes are on the crystal's structure and ground state.", "The crystal lies 11 meV per atom above another structure of this formula, a measured one (COD 7221212) in space group P-3m1."]}, "run_times": {"this_property": ["r²SCAN single point with band energies, 2 runs (6 atoms, 400 k-points): 22 s (bands at 48 k-points) and 33 s (bands at 120 k-points) on 4 vCPUs (Intel Xeon).", "r²SCAN single point with band energies, 3 runs (6 atoms, 400 k-points): from 12 s to 14 s (both of those: bands at 320 k-points) on 16 vCPUs (Intel Xeon), summing to 39 s.", "BoltzTraP2, band interpolation and Boltzmann transport, 3 runs (6 atoms, 3 bands): from 4 s (48 irreducible k-points) to 5 s (260 irreducible k-points) on 4 vCPUs (AMD EPYC), summing to 13 s.", "Together these used 15 vCPU-minutes."]}}